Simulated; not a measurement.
{"formula": "CaAu2", "space_group": "Imma", "property": "optical response and colour of a metal", "method": {"name": "r²SCAN", "program": "dft", "known_error": "In our tests on 21 metals, its reflectance near 633 nm missed the measured one by 4 percentage points in the median, but by 19 to 28 in copper, TiN and AuAl₂, and in an earlier test by 38 in VN."}, "notes": ["The spectrum is that of independent particles, without local fields or spin–orbit coupling. The free electrons' damping isn't calculated, but taken as 0.1 eV. The transitions between bands are smeared by 0.1 eV, and their lifetimes, which would smooth peaks and dips, are left out.", "r²SCAN puts the filled d bands of Au too high, so any transitions from them begin too low, in a true metal by some tenths of an eV.", "The lowest plasmon is taken as the first energy at which ε₁ rises through zero with an ε₂ under 2, or under 5 if that zero is sharp. The strongest peak of energy loss can lie far higher. Over 8 eV ε₁ often grazes zero, so the plasmon can be many eV wide, and another zero could have counted. Its energy hasn't been tested against measurement."], "caution": "The crystal's structure or ground state is in some doubt; see the notes after the results.", "structure": {"cell": {"a": 4.631, "b": 7.093, "c": 8.18}, "sites": [["Ca", "4e", 0, 0.25, 0.0404], ["Au", "8h", 0, 0.0397, 0.6621]], "relaxed_in": "r²SCAN", "starting_structure": "a measured one from the Crystallography Open Database"}, "values": {"unscreened_plasma_energy_of_free_electrons_eV": 5.34, "least_unscreened_plasma_energy_over_polarisations_eV": 4.57, "polarisation_of_plasmon_and_onset": "along a", "lowest_plasmon_eV": 8.14, "interband_onset_eV": null, "reflectance_percent": {"450 nm": 53, "550 nm": 55, "633 nm": 48, "650 nm": 47}, "permittivity_at_633_nm": {"ε1": -2.1, "ε2": 13}, "dip_in_reflectance": {"wavelength_nm": 740, "reflectance_percent": 40}, "interband_ε2": {"0.5 eV": 56, "0.75 eV": 20, "1 eV": 8.1, "1.25 eV": 7.5, "1.5 eV": 9.0, "2 eV": 12, "3 eV": 6.9, "5 eV": 5.2}, "plasmonic_quality_−ε1/ε2_at_633_nm": 0.16, "colour_CIELAB": {"L*": 79, "a*": -7, "b*": 1, "C*": 7}, "sunlight_absorbed_by_an_opaque_piece_percent": 40, "daylight_through_a_10_nm_film_percent": 31, "width_of_hyperbolic_range_eV": 0.0, "absorption_of_a_small_sphere_in_water_um2_per_um3": {"400 to 700 nm": 25, "700 to 1350 nm": 11}, "mean_interband_ε2_from_800_to_2500_nm": 16}, "ground_state": {"method": "r²SCAN", "program": "dft", "energy_above_hull_meV_per_atom": 0, "magnetic_order": "none"}, "notes_on_the_results": {"notes": ["A reflectance is a flat surface's at normal incidence, and the colour is that of its mirror reflection in daylight. They and ε are means over polarisations. The film is free-standing, and the sunlight is AM1.5G. The sphere is far smaller than the wavelength, and a value for a range is a mean over photon energy. The dip is the lowest clear local minimum from 390 to 750 nm, and its place is only rough.", "The crystal is so anisotropic that the film is calculated from the whole tensor of ε, and not from its mean. The film's value is the daylight that passes through flat grains which are much wider than the wavelength, averaged over all their orientations, for unpolarised light that falls face on. A single crystal 10 nm thick would pass 27 to 37%, depending on its orientation. A film whose grains are far smaller than its thickness would pass 31%, by Bruggeman's effective medium. We haven't tested either model of the grains against a measured film, and grains of a size between them can give a value outside both.", "The free electrons' plasma energy is 5.34 eV (6.0 along a, 4.6 along b and 5.4 along c). The plasmon is given for light polarised along a, where the crystal conducts best. That polarisation's ε₁ first rises through zero at 1.63 eV, but with an ε₂ of 12 that is too damped to count as a plasmon. The lowest zero that is sharp, or has little loss, is the plasmon at 8.14 eV. By axis, the lowest plasmons are: none under 8 eV (a zero at 1.63 eV is too damped) along a, 1.61 eV along b and none under 8 eV (a zero at 3.27 eV is too damped) along c.", "Up to 8 eV, the mean ε₂ of the transitions between bands has a local peak of 13 at 1.9 eV. For light polarised along a, the ε₂ of the transitions between bands is already over 1 at 0.3 eV, the lowest energy that is looked at, so no onset is given. A clear window, in which it stays under 1 just above the plasmon, is looked for only where the plasmon lies under 5 eV.", "At 633 nm, by axis, ε is −5.5 + 17i along a, 7.6 + 3.2i along b and −8.3 + 19i along c. Depending on the polarisation, it reflects 58% along a, 24% along b and 63% along c, a contrast of 38 points by the unrounded values.", "Between 0.5 and 5 eV, a small sphere of it in water absorbs with its most prominent peak at 1.48 eV, where its cross-section for each volume is 25 μm² per μm³ and ε is −2.9 + 3.3i for the polarisation that absorbs most. By 5 eV that cross-section has risen further, to 85. The sphere's plasmon needs ε₁ near −3.5 and a small ε₂.", "From 3.07 eV to 4.17 eV, ε₁ is negative for one polarisation and positive for another, and that is the widest of several such stretches. But to count as hyperbolic it has to be larger in size than ε₂ in both, and no such range is 0.05 eV wide. Within that stretch it comes nearest at 3.44 eV, where ε is 2.4 + 6.0i along a, −2.7 + 7.7i along b and 0.72 + 6.0i along c.", "The remaining notes are on the crystal's structure and ground state.", "Learned potentials relaxed some other structures of this formula and put them higher, and DFT didn't calculate them, so one may still be lower."]}, "run_times": {"this_property": ["r²SCAN single point with independent-particle optics (6 atoms, 500 k-points, 49 empty bands): 31 min on 4 vCPUs (AMD EPYC)."]}}